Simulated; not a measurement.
{"formula": "Ag2VO2(PO4)", "space_group": "C2/m", "property": "spin–orbit splittings at the band edges", "method": {"name": "r²SCAN with spin–orbit coupling", "program": "dft", "known_error": "In our tests on 11 semiconductors with no atom heavier than tellurium, r²SCAN's split-off energies were typically 5% under the measured ones (in Carrier and Wei, arXiv:cond-mat/0403409), while its gaps are usually too narrow, and its spin splittings have had only one test against measurement (Sakano et al., arXiv:1205.3005)."}, "notes": ["The bands, and so the gap, were made self-consistent with spin–orbit coupling, with no atom moved.", "The crystal has an inversion, which with time reversal keeps every level twofold, so no band's spins are split.", "Coordinates of k are in the reciprocal axes of the conventional cell.", "The remaining notes are on the crystal's structure and ground state.", "r²SCAN puts Cu's and Ag's filled d levels too high, so such a compound's gap is typically 0.8 to 1.5 eV too narrow, and can close."], "structure": {"cell": {"a": 12.332, "b": 6.25, "c": 6.332, "beta": 90.44}, "sites": [["Ag", "8j", 0.1184, 0.2442, 0.1168], ["V", "4i", 0.3838, 0, 0.4111], ["P", "4i", 0.1523, 0, 0.6488], ["O", "4i", 0.0944, 0, 0.8613], ["O", "4i", 0.2768, 0, 0.678], ["O", "4i", 0.298, 0, 0.2151], ["O", "4i", 0.4934, 0, 0.7063], ["O", "8j", 0.1186, 0.1983, 0.5189]], "relaxed_in": "r²SCAN", "starting_structure": "a measured one from the Crystallography Open Database"}, "values": {"r²SCAN_gap_without_the_coupling_eV": 1.99, "r²SCAN_gap_with_the_coupling_eV": 1.94, "valence_top_at": "zone-boundary point k = (1, 0, 0)", "conduction_bottom_at": "near k = (0.01, 0.45, −0.28)", "valence_spin_splitting_meV": 0, "valence_spin_splitting_coefficient_α_eV_Å": 0, "conduction_spin_splitting_meV": 0, "conduction_spin_splitting_coefficient_α_eV_Å": 0}, "ground_state": {"method": "r²SCAN", "program": "dft", "energy_above_hull_meV_per_atom": 0, "magnetic_order": "none"}, "notes_on_the_results": {"notes": ["Without the coupling, neither edge is a threefold level that lies clear of the other bands, so no split-off energy is given."]}, "run_times": {"this_property": ["r²SCAN+SOC single point with band energies (20 atoms, 36 k-points, with a search for the band edges): 12 min on 16 vCPUs (Intel Xeon)."]}}